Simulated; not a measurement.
{"formula": "Y13Sc3", "space_group": "Amm2", "property": "relaxed structure and formation energy", "method": {"name": "r²SCAN", "program": "dft", "known_error": "On alloys and other crystals with few anions or none in our tests, it missed measured formation enthalpies by 0.05 eV per atom and volumes by 1.5% on average. Its competing phases and elements may have used any of our builds. Put on one zero, their energies agreed within 0.13 meV per atom in nine of ten, but about one magnetic run in fifty ended in another state."}, "notes": ["A learned potential took the relaxation's first steps, and DFT finished it. No distortion of lower symmetry was looked for, except any that an order of spins or orbitals brings, so the crystal may be unstable against one.", "The hull is built from a list of measured and predicted phases of these elements, in the same method. Most of those were relaxed by a learned potential and then loosely by DFT, which in a few left the potential's cell as it was.", "In our tests the cohesive energies of 22 transition metals missed by 0.4 eV per atom on average, and a compound carries its elements' errors in proportion.", "The states at the Fermi level are averaged over about 0.1 eV.", "A label such as Y1 counts that element's sites, in the structure's order.", "The formation energy is relative to hcp Y (ferromagnetic in r²SCAN, unlike the real metal; the moments lower that metal by about 40 meV per Y atom) and hcp Sc (ferromagnetic in r²SCAN, unlike the real metal; the moments lower that metal by about 40 meV per Sc atom).", "Our list of phases has no other structure of this formula, so none was compared.", "r²SCAN can give a metal moments that are too large, or that the real one lacks, and can choose the wrong order."], "structure": {"cell": {"a": 7.168, "b": 11.552, "c": 12.378}, "sites": [["Y", "2a", 0, 0, 0], ["Y", "2a", 0, 0, 0.4947], ["Y", "2b", 0.5, 0, 0.0012], ["Y", "4c", 0.2505, 0, 0.7439], ["Y", "4d", 0, 0.2417, 0.168], ["Y", "4e", 0.5, 0.2465, 0.1642], ["Y", "8f", 0.2529, 0.2461, 0.4146], ["Sc", "2b", 0.5, 0, 0.493], ["Sc", "4c", 0.2558, 0, 0.2524]], "relaxed_in": "r²SCAN", "before_relaxation": {"source": "a calculated one from the Alexandria database", "space_group": "Amm2", "cell": {"a": 7.19, "b": 11.153, "c": 12.409}, "sites": [["Y", "2a", 0, 0, 0], ["Y", "2a", 0, 0, 0.4956], ["Y", "2b", 0.5, 0, 0.0009], ["Y", "4c", 0.2507, 0, 0.7452], ["Y", "4d", 0, 0.2416, 0.1681], ["Y", "4e", 0.5, 0.2466, 0.1651], ["Y", "8f", 0.2527, 0.2451, 0.4153], ["Sc", "2b", 0.5, 0, 0.4935], ["Sc", "4c", 0.2542, 0, 0.2517]]}}, "values": {"formation_energy_eV_per_atom": 0.027, "energy_above_hull_meV_per_atom": 27, "cohesive_energy_eV_per_atom": 4.08, "band_gap_eV": 0.0, "states_at_fermi_level_per_eV_per_atom": 0.86, "unenhanced_sommerfeld_coefficient_mJ_per_K2_per_mol_of_atoms": 2.02, "density_g_per_cm3": 4.18, "volume_Å3_per_atom": 32.03, "magnetic_order": "ferromagnetic", "kind_of_order_is_decided_in_this_method": true, "net_moment_μB_per_formula_unit": 10.9, "dimensions_of_bonding": 3, "is_polar": true, "nearest_neighbours_Å": {"Sc–Sc": 3.45, "Y–Sc": 3.48, "Y–Y": 3.48}, "neighbours": {"Y1, Y3, Y5 and Y7": "10 Y at 3.48 to 3.68 Å and 2 Sc at 3.48 to 3.62 Å [anticuboctahedron]", "Y2": "4 Sc (2 at 3.51 and 2 at 3.58 Å) and 8 Y (4 at 3.51, 2 at 3.57 and 2 at 3.68 Å) [anticuboctahedron]", "Y4": "11 Y at 3.57 to 3.65 Å and 1 Sc at 3.58 Å [anticuboctahedron]", "Y6": "9 Y at 3.49 to 3.58 Å and 3 Sc (2 at 3.52 and 1 at 3.62 Å) [anticuboctahedron]", "Sc1": "2 Sc at 3.45 Å and 10 Y (4 at 3.49, 4 at 3.58 and 2 at 3.62 Å) [anticuboctahedron]", "Sc2": "3 Sc (1 at 3.45, 1 at 3.50 and 1 at 3.67 Å) and 9 Y at 3.48 to 3.62 Å [anticuboctahedron]"}, "lowest_mixture_of_other_formulas": [{"formula": "Y", "share_of_atoms": 0.812}, {"formula": "Sc", "share_of_atoms": 0.188}], "energy_above_that_mixture_meV_per_atom": 27}, "notes_on_the_results": {"notes": ["The relaxed crystal is itself among the listed phases, one from Alexandria."]}, "run_times": {"relaxation_and_ground_state": ["The learned potential PET-MAD, first guess at the structure, which DFT may not use (16 atoms): 14 s on 4 vCPUs (AMD EPYC).", "r²SCAN single point, 2 runs (16 atoms): 40 s (108 k-points, light settings) and 59 s (16 k-points, spin-polarised) on 4 vCPUs (AMD EPYC).", "r²SCAN single point, 49 runs (spin-polarised): from 22 s (16 atoms, 108 k-points, light settings) to 3.9 min (32 atoms, 54 k-points, light settings) on 16 vCPUs (AMD EPYC), summing to 51 min.", "r²SCAN relaxation, 3 runs (spin-polarised, 5 steps): from 85 s (16 atoms, 105 k-points) to 2.8 min (32 atoms, 54 k-points) on 16 vCPUs (AMD EPYC), summing to 6.5 min.", "r²SCAN single point (16 atoms, 108 k-points, spin-polarised, light settings): 9.6 min on 16 vCPUs (AMD EPYC).", "r²SCAN single point with band energies (16 atoms, 180 k-points, bands at 100 k-points, spin-polarised): 1.9 min on 16 vCPUs (AMD EPYC).", "Together these used 19 vCPU-hours."]}}